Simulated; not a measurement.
{"formula": "Ti6Co5Pt", "space_group": "Immm", "property": "magnetocrystalline anisotropy and orbital moments", "method": {"name": "r²SCAN with spin–orbit coupling, in the projected form, by second variation, summed by tetrahedra", "program": "dft", "known_error": "On 20 ferromagnetic metals in our tests, given their measured structures and orders, it had the measured easy direction for 16 and the anisotropy constant within a factor of two for 10, but another order can reverse its sign. r²SCAN has no unique form for spins that can tilt. On 60 random magnets with small cells, in the DFT code but with smearing, older PAW data and coarser k-meshes, the spin–orbit part in its multicollinear form, which we trust less, differed from the projected form's by a median of 21%, and had the other sign for 6. In the projected form, second variation came within 10% of self-consistent runs for 56 of the 58 of those that had both."}, "notes": ["With so heavy an element, second variation can be a third off a self-consistent result.", "The anisotropy is for 0 K, and includes the dipolar energy. We haven't tested the orbital moments against measurements.", "An element's sites are numbered as they come in the structure.", "The remaining notes are on the crystal's structure and ground state.", "r²SCAN puts the magnetic metals Cr, Fe and Co too low in energy beside many of their compounds, so one that has been made can seem unstable, most of all where that element is among its competing phases.", "r²SCAN can give a metal moments that are too large, or that the real one lacks, and can choose the wrong order."], "caution": "Some of these results are doubtful; see the notes after them.", "structure": {"cell": {"a": 4.27, "b": 6.058, "c": 12.805}, "sites": [["Ti", "4g", 0, 0.2387, 0], ["Ti", "8l", 0, 0.2556, 0.3288], ["Co", "2b", 0, 0.5, 0.5], ["Co", "4i", 0, 0, 0.1656], ["Co", "4j", 0.5, 0, 0.335], ["Pt", "2c", 0.5, 0.5, 0]], "relaxed_in": "r²SCAN", "starting_structure": "a calculated one from the Alexandria database"}, "values": {"anisotropy_constant_MJ_per_m3": 0.11, "anisotropy_energy_meV_per_magnetic_atom": 0.023, "easy_axis": "c", "hard_axis": "b", "direction_is_clear_of_the_k_point_error": false, "spin_magnetisation_T": 0.42, "orbital_moments_μB": {"spins along c": {"Ti1": -0.031, "Ti2": -0.012, "Co1": 0.043, "Co2": 0.045, "Co3": 0.042, "Pt": 0.026}, "spins along a": {"Ti1": -0.011, "Ti2": -0.018, "Co1": 0.04, "Co2": 0.046, "Co3": 0.043, "Pt": 0.024}}}, "ground_state": {"method": "r²SCAN", "program": "dft", "energy_above_hull_meV_per_atom": 13, "magnetic_order": "ferromagnetic"}, "notes_on_the_results": {"notes": ["Spin–orbit coupling is added to the collinear state by second variation. In r²SCAN the spin moments within atomic spheres are Ti1 −0.11, Ti2 −0.14, Co1 1.54, Co2 1.51, Co3 1.53, Pt 0.14 μB.", "The easiest direction comes out as c. Spins along a cost 0.0229 meV per magnetic atom more, and along b, the hardest, 0.1011. The barrier between the first two is K = 0.111 MJ/m³, to within about 0.073 from the k-points and how they are summed. K is too near its error, so which direction is easier isn't settled.", "In meV per magnetic atom, the energy along a less that along c is made of +0.0130 from spin–orbit coupling in second variation with smearing, +0.0101 from removing the smearing and −0.0001 from the dipolar fields between the atoms (without a sample's shape). Half the change in each element's spin–orbit energy is Ti −0.0033, Co +0.0040, Pt +0.0148. That splits what two elements cause together equally between them, and would add up to the first part if second order were exact. The shares leave out what removing the smearing adds, so they are at best a rough guide to which element causes the anisotropy.", "Orbital moments are means over a site's atoms, projected on orthogonalised (Löwdin) atomic orbitals, in second variation, and positive where parallel to the atom's spin.", "The anisotropy field 2|K|/M would be 0.66 T and the hardness 0.89, but no field, magnetic hardness or energy product is given as a value, since K's sign isn't settled.", "The dipolar part is summed over the spin density of the run without spin–orbit coupling. It leaves out each atom's field on itself, taking an atom to be all the points that lie nearest to it.", "In its projected form, r²SCAN sees the spin density only along the direction that is being tested, so a tilt of the spins away from that direction has no exchange field.", "The finest k-mesh has 1,944 points. The directions' energies are summed on it by tetrahedra, which have no smearing but converge more slowly with the k-mesh. The density, the spin and orbital moments and the elements' shares have a Gaussian smearing of 0.1 eV. The PAW data and the cutoff, of 627 eV, are the defaults of the DFT code."]}, "run_times": {"this_property": ["r²SCAN single point (12 atoms, 243 k-points, spin-polarised): 96 s on 4 vCPUs (Intel Xeon).", "NumPy and SciPy, dipolar sum over the spin density: 15 s on 4 vCPUs (Intel Xeon).", "r²SCAN single point with force-theorem magnetic anisotropy, continued from the converged state (12 atoms, 243 k-points, 1,944-point k-mesh for the non-self-consistent bands, spin-polarised): 15 min on 4 vCPUs (Intel Xeon).", "Together these used 67 vCPU-minutes."]}}